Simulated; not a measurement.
{"formula": "V2IrC", "space_group": "R3m", "property": "plasma frequency and Fermi velocity", "method": {"name": "r²SCAN", "program": "The DFT code and BoltzTraP2 26.3.1", "known_error": "In our tests on 28 metals, its plasma frequencies missed the measured ones by 13% in the median and were mostly too high, most of all in the magnets Fe and FeSn, at 1.7 and 2.6 times the measured."}, "notes": ["BoltzTraP2 interpolated the bands from 515 irreducible k-points. The sums over the Fermi surface are at 300 K, without spin–orbit coupling. The plasma frequency is Drude's, unscreened. All electrons are taken to have one mean free path λ, which isn't calculated. Correlations that make electrons heavier are left out."], "structure": {"cell": {"a": 2.837, "c": 19.59}, "sites": [["V", "3a", 0, 0, 0], ["V", "3a", 0, 0, 0.2172], ["Ir", "3a", 0, 0, 0.4403], ["C", "3a", 0, 0, 0.6085]], "relaxed_in": "r²SCAN", "starting_structure": "a calculated one from the Alexandria database"}, "values": {"plasma_frequency_eV": 4.03, "rms_fermi_velocity_1e5_m_per_s": 4.2, "resistivity_times_mean_free_path_1e-16_ohm_m2": 15.1, "lowest_plasma_frequency_eV": 2.67, "highest_plasma_frequency_eV": 4.56, "resistivity_times_mean_free_path_along_best_axis_1e-16_ohm_m2": 12.9, "resistivity_times_mean_free_path_along_worst_axis_1e-16_ohm_m2": 22.4}, "ground_state": {"method": "r²SCAN", "program": "dft", "energy_above_hull_meV_per_atom": 28, "magnetic_order": "none"}, "notes_on_the_results": {"notes": ["The plasma frequency is 4.56 eV in the ab plane and 2.67 along c, with a root mean square of 4.03. On their own k-mesh, these sums have 0.40 states per eV and atom at the Fermi level.", "The resistivity times λ is 12.9 × 10⁻¹⁶ Ω m² in the ab plane and 22.4 along c, with a harmonic mean of 15.1."]}, "run_times": {"this_property": ["r²SCAN single point with band energies, 3 runs (4 atoms, 968 k-points): from 11 s (bands at 198 k-points) to 18 s (bands at 515 k-points) on 4 vCPUs (AMD EPYC), summing to 43 s.", "BoltzTraP2, band interpolation and Boltzmann transport, 2 runs (4 atoms, 4 bands): 6 s (198 irreducible k-points) and 6 s (515 irreducible k-points) on 4 vCPUs (AMD EPYC).", "Together these used 3.7 vCPU-minutes."]}}